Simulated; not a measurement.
{"material": "amorphous Al₂O₃ on InP", "family": "amorphous insulators on silicon, germanium and other cubic channels", "design": {"channel": "InP", "host": "Al", "guest": null, "share": 0.4, "nitrogen": 0}, "what": "one periodic stack of amorphous Al₂O₃ and InP(001), with two interfaces", "formula": "Al68In48O114P40", "method": "A stack is periodic, with two abrupt interfaces on InP(001), and has no native oxide, interlayer, hydrogen or fixed charge. Both of the channel's faces end in In. The insulator has just enough extra anions to take the electrons of the faces' cut bonds. The insulator was melted and quenched between the faces by the learned potential PET-MAD, with every mass set to 25 u, under restraints that keep the channel whole, its back bonds free of anions, the anions apart and the film unpolarised. Then r²SCAN relaxed it for up to about eight steps at one k-point, with the channel's inner planes held, and lined up the two sides by the potentials at their atoms. The insulator's edges are medians over 6 cells of the glass alone, which PET-MAD quenched and r²SCAN relaxed. They are from PBE0 with 1/ε∞ of exact exchange, in one snapshot of PET-MAD's zero-point and 300 K vibrations. The channel's edges are HSE06's at r²SCAN's lattice, with the valence edge raised as spin–orbit coupling raises r²SCAN's. The code is our DFT code, but for the channel's lattice and spin–orbit shift and the glass's ε∞, which are VASP's.", "check_against_measurements": {"summary": "This method failed its check, against internal photoemission from one group on 12 channels and photoemission from seven groups on silicon. Between channels, a change in the insulator's conduction edge over the channel's valence edge was 0.68 eV off (root mean square), where 0.5 was allowed and predicting no change gives 0.70. A change of insulator was 0.69 eV off for electrons, against 0.64, and 0.87 for holes, against 0.92. Without silica, both were about twice as far off as predicting no change. Against internal photoemission, the conduction edges of insulators other than silica lay 0.5 eV too low on silicon, on average, and 0.5 eV too high on germanium. Barriers for holes were 0.7 eV too high on average, and Al₂O₃'s and HfO₂'s on silicon 0.9 to 2.3 eV too high. Nine of the alloy channels weren't compared, SiGe among them. The channel's gap, which the barrier for electrons subtracts, is unchecked, as are the density, the permittivity and the bonds.", "properties": {}}, "caveats": ["The potential feels no long-range field, and it sets where the ions near the interface end up, and so the interface's dipole. Melting eight pairs again in r²SCAN moved their mean barriers by up to 0.7 eV, and the standard errors leave that out.", "A stack has a gap if r²SCAN gives it over 0.3 eV at its one k-point. The others are averaged in, and the mean is unsound if they are the majority.", "By our own rule, a cell is partly crystallised if its cations' strongest Bragg peak is over half a perfect crystal's. Glassy ones have 0.15 to 0.4 of it, and some lie between.", "The hybrid's gaps of these glasses can miss those of real films by about 2 eV either way. Silica's is 9.9 eV against a measured 8.9 (Afanas'ev and Stesmans, 2000)."], "against_photoemission": "In this design's mean, the insulator's conduction edge over the channel's valence edge is 0.21 eV above one group's measured value, and the barrier for holes is 0.99 eV above what follows from that group's gap of the insulator.", "this_stack": {"electron_barrier_ev": 2.728, "hole_barrier_ev": 3.192, "r2scan_gap_at_one_k_point_ev": 1.538}, "mean_of_all_stacks": {"electron_barrier_ev": 2.929, "hole_barrier_ev": 2.992, "percent_with_a_gap": 100.0}, "partly_crystallised": false, "strongest_bragg_peak_of_the_cations": 0.213, "mean_atom_of_the_channel_faces": {"bonds_to_insulator_anions": 2.375, "bonds_to_insulator_cations": 0.438, "bonds_along_the_face": 0.0, "share_with_under_four_bonds": 0.062}, "largest_force_left_ev_angstrom": 0.052, "quench_ps": 13.8, "structure_from_learned_potential": {"lattice_angstrom": [[11.81, 0.0, 0.0], [0.0, 11.81, 0.0], [0.0, 0.0, 32.439]], "sites_fractional": [["In", 0.0272, 0.0111, 0.4538], ["In", 0.2802, 0.2348, 0.4466], ["In", 0.1193, 0.4699, 0.4772], ["In", 0.2518, 0.7448, 0.4379], ["In", 0.4996, 0.9897, 0.4498], ["In", 0.7357, 0.228, 0.445], ["In", 0.5108, 0.5045, 0.4605], ["In", 0.7568, 0.7186, 0.4545], ["P", 0.145, 0.3725, 0.4092], ["P", 0.3861, 0.1101, 0.3998], ["P", 0.1209, 0.8774, 0.4049], ["P", 0.3967, 0.6232, 0.4063], ["P", 0.6237, 0.3825, 0.4086], ["P", 0.8871, 0.1232, 0.4086], ["P", 0.6383, 0.8647, 0.4127], ["P", 0.8977, 0.6042, 0.4144], ["In", 0.0037, 0.2567, 0.3639], ["In", 0.2478, 0.9989, 0.3601], ["In", 0.9879, 0.7397, 0.3643], ["In", 0.2566, 0.5051, 0.3626], ["In", 0.5044, 0.255, 0.3625], ["In", 0.7518, 0.9985, 0.3647], ["In", 0.5111, 0.7573, 0.3624], ["In", 0.7576, 0.5074, 0.3657], ["P", 0.125, 0.125, 0.3186], ["P", 0.375, 0.375, 0.3186], ["P", 0.125, 0.625, 0.3186], ["P", 0.375, 0.875, 0.3186], ["P", 0.625, 0.125, 0.3186], ["P", 0.875, 0.375, 0.3186], ["P", 0.625, 0.625, 0.3186], ["P", 0.875, 0.875, 0.3186], ["In", 0.0, 0.0, 0.273], ["In", 0.25, 0.25, 0.273], ["In", 0.0, 0.5, 0.273], ["In", 0.25, 0.75, 0.273], ["In", 0.5, 0.0, 0.273], ["In", 0.75, 0.25, 0.273], ["In", 0.5, 0.5, 0.273], ["In", 0.75, 0.75, 0.273], ["P", 0.125, 0.375, 0.2275], ["P", 0.375, 0.125, 0.2275], ["P", 0.125, 0.875, 0.2275], ["P", 0.375, 0.625, 0.2275], ["P", 0.625, 0.375, 0.2275], ["P", 0.875, 0.125, 0.2275], ["P", 0.625, 0.875, 0.2275], ["P", 0.875, 0.625, 0.2275], ["In", 0.0, 0.25, 0.182], ["In", 0.25, 0.0, 0.182], ["In", 0.0, 0.75, 0.182], ["In", 0.25, 0.5, 0.182], ["In", 0.5, 0.25, 0.182], ["In", 0.75, 0.0, 0.182], ["In", 0.5, 0.75, 0.182], ["In", 0.75, 0.5, 0.182], ["P", 0.125, 0.125, 0.1365], ["P", 0.375, 0.375, 0.1365], ["P", 0.125, 0.625, 0.1365], ["P", 0.375, 0.875, 0.1365], ["P", 0.625, 0.125, 0.1365], ["P", 0.875, 0.375, 0.1365], ["P", 0.625, 0.625, 0.1365], ["P", 0.875, 0.875, 0.1365], ["In", 0.9997, 0.0019, 0.0907], ["In", 0.2623, 0.2415, 0.0911], ["In", 0.9993, 0.5007, 0.0931], ["In", 0.2451, 0.7543, 0.0912], ["In", 0.5042, 0.9989, 0.0903], ["In", 0.7618, 0.2419, 0.0878], ["In", 0.5128, 0.4894, 0.0909], ["In", 0.7496, 0.7508, 0.0902], ["P", 0.13, 0.3699, 0.052], ["P", 0.3863, 0.1207, 0.0395], ["P", 0.129, 0.8866, 0.0459], ["P", 0.376, 0.6146, 0.0532], ["P", 0.6447, 0.3792, 0.0395], ["P", 0.8753, 0.1071, 0.0407], ["P", 0.6286, 0.8758, 0.0417], ["P", 0.8906, 0.6379, 0.0473], ["In", 0.0192, 0.2353, 0.0065], ["In", 0.2535, 0.9922, 0.993], ["In", 0.0221, 0.7519, 0.9953], ["In", 0.2258, 0.5205, 0.0101], ["In", 0.5481, 0.2175, 0.0005], ["In", 0.7565, 0.9556, 0.9815], ["In", 0.4659, 0.7655, 0.0108], ["In", 0.7951, 0.5024, 0.9989], ["O", 0.9145, 0.9264, 0.5788], ["O", 0.1906, 0.634, 0.4794], ["O", 0.1192, 0.67, 0.6963], ["O", 0.1502, 0.1258, 0.4745], ["O", 0.5493, 0.255, 0.7756], ["Al", 0.2541, 0.9939, 0.6262], ["O", 0.9317, 0.3834, 0.9809], ["O", 0.7475, 0.0616, 0.9018], ["Al", 0.4518, 0.3283, 0.6782], ["O", 0.207, 0.3295, 0.5055], ["O", 0.4208, 0.8654, 0.7268], ["O", 0.6535, 0.0794, 0.6057], ["O", 0.9614, 0.544, 0.7215], ["O", 0.3019, 0.1792, 0.5451], ["O", 0.7553, 0.6092, 0.9462], ["O", 0.9466, 0.1982, 0.8615], ["Al", 0.8909, 0.3417, 0.8746], ["O", 0.2241, 0.8406, 0.6243], ["Al", 0.7967, 0.1433, 0.854], ["O", 0.5784, 0.7661, 0.7565], ["O", 0.3069, 0.9728, 0.8451], ["Al", 0.2361, 0.1707, 0.9289], ["Al", 0.6888, 0.6146, 0.5367], ["O", 0.0203, 0.7895, 0.7473], ["Al", 0.4174, 0.759, 0.7654], ["Al", 0.6794, 0.9739, 0.6417], ["O", 0.5338, 0.254, 0.638], ["O", 0.4081, 0.2154, 0.7109], ["O", 0.1687, 0.1162, 0.6322], ["Al", 0.1796, 0.3186, 0.7611], ["O", 0.3293, 0.0586, 0.759], ["O", 0.802, 0.7261, 0.5176], ["Al", 0.3486, 0.8111, 0.5883], ["Al", 0.5319, 0.7868, 0.8556], ["O", 0.2938, 0.6902, 0.557], ["O", 0.2248, 0.4245, 0.8671], ["O", 0.6241, 0.439, 0.8203], ["Al", 0.4619, 0.1419, 0.7545], ["O", 0.2436, 0.2504, 0.8009], ["Al", 0.1715, 0.7633, 0.7435], ["O", 0.7175, 0.161, 0.7275], ["Al", 0.5556, 0.2177, 0.5052], ["O", 0.7127, 0.031, 0.8311], ["Al", 0.9323, 0.042, 0.5448], ["O", 0.1831, 0.6764, 0.9896], ["Al", 0.5894, 0.4509, 0.5767], ["O", 0.5348, 0.6615, 0.9655], ["O", 0.9171, 0.7174, 0.5897], ["Al", 0.1005, 0.5067, 0.6948], ["O", 0.0916, 0.5334, 0.5381], ["Al", 0.6723, 0.9437, 0.879], ["Al", 0.7489, 0.5103, 0.8248], ["O", 0.933, 0.3524, 0.5304], ["O", 0.5284, 0.5752, 0.5565], ["O", 0.5656, 0.0291, 0.7633], ["Al", 0.3726, 0.9512, 0.8946], ["O", 0.1331, 0.7836, 0.8406], ["O", 0.6821, 0.5577, 0.7176], ["Al", 0.889, 0.8522, 0.76], ["O", 0.5996, 0.1269, 0.4635], ["O", 0.7608, 0.6402, 0.7957], ["Al", 0.4539, 0.6052, 0.9239], ["O", 0.0626, 0.1214, 0.5546], ["O", 0.388, 0.9679, 0.4962], ["Al", 0.9256, 0.3618, 0.6414], ["O", 0.3433, 0.8413, 0.9738], ["Al", 0.5652, 0.5435, 0.68], ["O", 0.4414, 0.4609, 0.9161], ["O", 0.68, 0.8134, 0.8481], ["O", 0.9317, 0.2228, 0.6208], ["O", 0.3238, 0.0358, 0.6723], ["Al", 0.8204, 0.4934, 0.7064], ["O", 0.1936, 0.8718, 0.704], ["O", 0.9305, 0.9542, 0.5015], ["O", 0.4284, 0.2983, 0.8517], ["O", 0.4046, 0.4522, 0.7804], ["O", 0.6892, 0.1252, 0.9769], ["Al", 0.2409, 0.0065, 0.7989], ["O", 0.8018, 0.1956, 0.8], ["O", 0.7981, 0.3846, 0.6664], ["Al", 0.6935, 0.1831, 0.9269], ["O", 0.7896, 0.5959, 0.8668], ["O", 0.4908, 0.7931, 0.5949], ["O", 0.094, 0.0212, 0.8128], ["O", 0.2481, 0.8585, 0.7797], ["O", 0.8317, 0.1449, 0.5541], ["Al", 0.2682, 0.2933, 0.8509], ["O", 0.708, 0.644, 0.5913], ["Al", 0.0613, 0.1018, 0.8596], ["Al", 0.7969, 0.1443, 0.6073], ["O", 0.4279, 0.4818, 0.6942], ["Al", 0.0327, 0.2449, 0.713], ["Al", 0.6672, 0.2963, 0.7419], ["O", 0.7213, 0.4639, 0.549], ["O", 0.3349, 0.9663, 0.5808], ["O", 0.8164, 0.7557, 0.7279], ["O", 0.7182, 0.2816, 0.5977], ["Al", 0.5681, 0.197, 0.5898], ["Al", 0.7142, 0.0743, 0.7778], ["Al", 0.1547, 0.6704, 0.5312], ["Al", 0.3588, 0.3418, 0.5307], ["O", 0.1128, 0.8231, 0.938], ["O", 0.5584, 0.2449, 0.9323], ["O", 0.9783, 0.6108, 0.9527], ["O", 0.6351, 0.6135, 0.484], ["Al", 0.3095, 0.9551, 0.718], ["O", 0.5168, 0.9277, 0.8789], ["O", 0.7288, 0.8413, 0.6251], ["Al", 0.9812, 0.8616, 0.9179], ["O", 0.5984, 0.3543, 0.6989], ["Al", 0.6618, 0.3394, 0.6485], ["Al", 0.9459, 0.6938, 0.7031], ["O", 0.9431, 0.4551, 0.9025], ["O", 0.3206, 0.2913, 0.9255], ["Al", 0.8839, 0.3158, 0.7839], ["O", 0.9104, 0.8825, 0.9653], ["Al", 0.9247, 0.801, 0.5412], ["O", 0.5608, 0.6816, 0.6649], ["Al", 0.4566, 0.3183, 0.905], ["Al", 0.1302, 0.7931, 0.6638], ["Al", 0.6112, 0.7371, 0.6197], ["O", 0.0239, 0.3039, 0.7642], ["O", 0.9804, 0.8138, 0.6619], ["O", 0.0658, 0.7813, 0.5291], ["O", 0.143, 0.1444, 0.9699], ["Al", 0.6492, 0.7093, 0.9337], ["O", 0.9039, 0.7553, 0.8893], ["O", 0.3181, 0.8107, 0.8947], ["Al", 0.2745, 0.4596, 0.9153], ["O", 0.1805, 0.178, 0.8776], ["O", 0.6958, 0.2793, 0.5047], ["Al", 0.8449, 0.6021, 0.6115], ["O", 0.314, 0.3057, 0.6495], ["Al", 0.0192, 0.4264, 0.564], ["O", 0.8648, 0.4067, 0.8263], ["O", 0.1178, 0.3313, 0.591], ["O", 0.3807, 0.4869, 0.5034], ["O", 0.611, 0.9529, 0.6858], ["Al", 0.3397, 0.5144, 0.7393], ["Al", 0.2795, 0.1832, 0.6796], ["Al", 0.2452, 0.7498, 0.9433], ["O", 0.3096, 0.6648, 0.7475], ["Al", 0.5633, 0.9045, 0.7309], ["O", 0.6832, 0.8554, 0.9302], ["O", 0.4183, 0.7658, 0.8204], ["Al", 0.8085, 0.7339, 0.8418], ["O", 0.3234, 0.4418, 0.5755], ["Al", 0.3822, 0.5652, 0.5504], ["Al", 0.8773, 0.6108, 0.9111], ["O", 0.1714, 0.5079, 0.6464], ["O", 0.5971, 0.4665, 0.6311], ["O", 0.165, 0.4436, 0.9533], ["O", 0.3056, 0.6128, 0.9266], ["O", 0.5171, 0.3261, 0.5569], ["O", 0.0037, 0.9702, 0.8798], ["O", 0.1787, 0.2203, 0.7173], ["Al", 0.032, 0.8842, 0.8339], ["Al", 0.0195, 0.4682, 0.9491], ["O", 0.8979, 0.8386, 0.8141], ["O", 0.3228, 0.0481, 0.9313], ["O", 0.8122, 0.044, 0.652], ["O", 0.4271, 0.2782, 0.4849], ["O", 0.2005, 0.4516, 0.7346], ["O", 0.8524, 0.6139, 0.6648], ["Al", 0.1653, 0.1897, 0.5232], ["Al", 0.3863, 0.0526, 0.5401], ["Al", 0.0701, 0.1913, 0.6035], ["Al", 0.6998, 0.6799, 0.7483], ["Al", 0.8811, 0.8375, 0.6213], ["Al", 0.7912, 0.3208, 0.544], ["O", 0.5195, 0.119, 0.5453], ["O", 0.9567, 0.1295, 0.7064], ["O", 0.8129, 0.9789, 0.749], ["O", 0.9255, 0.4716, 0.6035], ["O", 0.5492, 0.6761, 0.8907], ["Al", 0.2368, 0.4041, 0.6189], ["O", 0.0275, 0.3639, 0.6799], ["Al", 0.4987, 0.3722, 0.8085], ["O", 0.7936, 0.3805, 0.7473], ["Al", 0.2763, 0.8158, 0.8407], ["Al", 0.8255, 0.0756, 0.7055], ["O", 0.7635, 0.2696, 0.8893]]}, "structure_after_r2scan": {"lattice_angstrom": [[11.81, 0.0, 0.0], [0.0, 11.81, 0.0], [0.0, 0.0, 32.439]], "sites_fractional": [["In", 0.0121, 0.0048, 0.4553], ["In", 0.2689, 0.2229, 0.4463], ["In", 0.1561, 0.4739, 0.4803], ["In", 0.2498, 0.7562, 0.4414], ["In", 0.4916, 0.9823, 0.4511], ["In", 0.7214, 0.2266, 0.4472], ["In", 0.4913, 0.5032, 0.4624], ["In", 0.7452, 0.71, 0.4558], ["P", 0.1447, 0.3737, 0.4117], ["P", 0.3825, 0.1033, 0.4], ["P", 0.1127, 0.8768, 0.4058], ["P", 0.3878, 0.6277, 0.4083], ["P", 0.6132, 0.3828, 0.4103], ["P", 0.8783, 0.1258, 0.4109], ["P", 0.6353, 0.8622, 0.4139], ["P", 0.8906, 0.6004, 0.4156], ["In", 0.0013, 0.2554, 0.3654], ["In", 0.2423, 0.9941, 0.3601], ["In", 0.9834, 0.7346, 0.3649], ["In", 0.2542, 0.5032, 0.3633], ["In", 0.5004, 0.2516, 0.3631], ["In", 0.7498, 0.9975, 0.3653], ["In", 0.5089, 0.7553, 0.3628], ["In", 0.7528, 0.5043, 0.3663], ["P", 0.125, 0.125, 0.3186], ["P", 0.375, 0.375, 0.3186], ["P", 0.125, 0.625, 0.3186], ["P", 0.375, 0.875, 0.3186], ["P", 0.625, 0.125, 0.3186], ["P", 0.875, 0.375, 0.3186], ["P", 0.625, 0.625, 0.3186], ["P", 0.875, 0.875, 0.3186], ["In", 0.0, 0.0, 0.273], ["In", 0.25, 0.25, 0.273], ["In", 0.0, 0.5, 0.273], ["In", 0.25, 0.75, 0.273], ["In", 0.5, 0.0, 0.273], ["In", 0.75, 0.25, 0.273], ["In", 0.5, 0.5, 0.273], ["In", 0.75, 0.75, 0.273], ["P", 0.125, 0.375, 0.2275], ["P", 0.375, 0.125, 0.2275], ["P", 0.125, 0.875, 0.2275], ["P", 0.375, 0.625, 0.2275], ["P", 0.625, 0.375, 0.2275], ["P", 0.875, 0.125, 0.2275], ["P", 0.625, 0.875, 0.2275], ["P", 0.875, 0.625, 0.2275], ["In", 0.0, 0.25, 0.182], ["In", 0.25, 0.0, 0.182], ["In", 0.0, 0.75, 0.182], ["In", 0.25, 0.5, 0.182], ["In", 0.5, 0.25, 0.182], ["In", 0.75, 0.0, 0.182], ["In", 0.5, 0.75, 0.182], ["In", 0.75, 0.5, 0.182], ["P", 0.125, 0.125, 0.1365], ["P", 0.375, 0.375, 0.1365], ["P", 0.125, 0.625, 0.1365], ["P", 0.375, 0.875, 0.1365], ["P", 0.625, 0.125, 0.1365], ["P", 0.875, 0.375, 0.1365], ["P", 0.625, 0.625, 0.1365], ["P", 0.875, 0.875, 0.1365], ["In", 0.9946, 0.0065, 0.0909], ["In", 0.2592, 0.2432, 0.0915], ["In", 0.997, 0.502, 0.0932], ["In", 0.241, 0.7566, 0.0911], ["In", 0.5009, 0.001, 0.0902], ["In", 0.7572, 0.2445, 0.0877], ["In", 0.5087, 0.4928, 0.0911], ["In", 0.7454, 0.7536, 0.0908], ["P", 0.1239, 0.3682, 0.0525], ["P", 0.3758, 0.1183, 0.0402], ["P", 0.1187, 0.8853, 0.0468], ["P", 0.3669, 0.6126, 0.0535], ["P", 0.6354, 0.379, 0.0399], ["P", 0.8643, 0.106, 0.0412], ["P", 0.6195, 0.8739, 0.042], ["P", 0.8811, 0.6358, 0.0484], ["In", 0.007, 0.2359, 0.0083], ["In", 0.2392, 0.9913, 0.9941], ["In", 0.0056, 0.7505, 0.9972], ["In", 0.2151, 0.5201, 0.0101], ["In", 0.5339, 0.2184, 0.0021], ["In", 0.7395, 0.9554, 0.9813], ["In", 0.4536, 0.7655, 0.0116], ["In", 0.7826, 0.5027, 0.9999], ["O", 0.8882, 0.9265, 0.5803], ["O", 0.1782, 0.6496, 0.4825], ["O", 0.0905, 0.6692, 0.6971], ["O", 0.1395, 0.1169, 0.4757], ["O", 0.5227, 0.2524, 0.7766], ["Al", 0.2275, 0.9942, 0.6256], ["O", 0.9186, 0.3839, 0.984], ["O", 0.7247, 0.0576, 0.9035], ["Al", 0.4251, 0.325, 0.6791], ["O", 0.1892, 0.3207, 0.5109], ["O", 0.3937, 0.8639, 0.7279], ["O", 0.6277, 0.0766, 0.6075], ["O", 0.9347, 0.5418, 0.7231], ["O", 0.2831, 0.1688, 0.5479], ["O", 0.7378, 0.6084, 0.9478], ["O", 0.9238, 0.1938, 0.8623], ["Al", 0.8681, 0.3378, 0.8751], ["O", 0.1979, 0.8406, 0.6264], ["Al", 0.7726, 0.1396, 0.855], ["O", 0.5511, 0.7645, 0.7586], ["O", 0.2829, 0.9658, 0.8462], ["Al", 0.2163, 0.1676, 0.9294], ["Al", 0.6692, 0.6121, 0.5378], ["O", 0.995, 0.7857, 0.7497], ["Al", 0.3848, 0.7592, 0.7673], ["Al", 0.6523, 0.9715, 0.6435], ["O", 0.5076, 0.25, 0.6394], ["O", 0.38, 0.2126, 0.7122], ["O", 0.1417, 0.1159, 0.6326], ["Al", 0.1505, 0.3163, 0.7614], ["O", 0.301, 0.0535, 0.7598], ["O", 0.7827, 0.7216, 0.5197], ["Al", 0.3228, 0.8072, 0.5909], ["Al", 0.5098, 0.7819, 0.8561], ["O", 0.2695, 0.6865, 0.5607], ["O", 0.2035, 0.4242, 0.8689], ["O", 0.5981, 0.4355, 0.8234], ["Al", 0.4341, 0.1393, 0.7556], ["O", 0.2162, 0.2527, 0.8015], ["Al", 0.1456, 0.7579, 0.7445], ["O", 0.691, 0.1574, 0.7291], ["Al", 0.5362, 0.2127, 0.5056], ["O", 0.6858, 0.0288, 0.8327], ["Al", 0.9079, 0.0401, 0.5453], ["O", 0.1667, 0.6763, 0.9925], ["Al", 0.5631, 0.4495, 0.5777], ["O", 0.5179, 0.6572, 0.9666], ["O", 0.891, 0.718, 0.5922], ["Al", 0.0734, 0.5042, 0.6959], ["O", 0.0793, 0.5312, 0.5387], ["Al", 0.6489, 0.94, 0.8802], ["Al", 0.7232, 0.5072, 0.8265], ["O", 0.9063, 0.3497, 0.5335], ["O", 0.5007, 0.5697, 0.5554], ["O", 0.5375, 0.0267, 0.7651], ["Al", 0.3507, 0.9467, 0.8952], ["O", 0.108, 0.7791, 0.8444], ["O", 0.6555, 0.5544, 0.7195], ["Al", 0.8637, 0.8491, 0.7617], ["O", 0.5856, 0.1231, 0.4652], ["O", 0.7331, 0.6368, 0.7974], ["Al", 0.4357, 0.6006, 0.9255], ["O", 0.0385, 0.1206, 0.555], ["O", 0.3747, 0.9587, 0.4967], ["Al", 0.9, 0.3625, 0.6411], ["O", 0.3277, 0.8393, 0.9756], ["Al", 0.5391, 0.5398, 0.6816], ["O", 0.4221, 0.4568, 0.9171], ["O", 0.658, 0.8098, 0.8497], ["O", 0.9051, 0.2208, 0.6225], ["O", 0.2972, 0.0351, 0.6721], ["Al", 0.794, 0.4911, 0.7074], ["O", 0.167, 0.8701, 0.7064], ["O", 0.9099, 0.9516, 0.5025], ["O", 0.4032, 0.2947, 0.8525], ["O", 0.3803, 0.4513, 0.7815], ["O", 0.6746, 0.1268, 0.9786], ["Al", 0.2168, 0.996, 0.7998], ["O", 0.7759, 0.1921, 0.8014], ["O", 0.7718, 0.384, 0.6667], ["Al", 0.6724, 0.1804, 0.9281], ["O", 0.7689, 0.5921, 0.8683], ["O", 0.4649, 0.7905, 0.5979], ["O", 0.0711, 0.0142, 0.8141], ["O", 0.2259, 0.8472, 0.7823], ["O", 0.8064, 0.141, 0.5555], ["Al", 0.2432, 0.2937, 0.8512], ["O", 0.6814, 0.6422, 0.5925], ["Al", 0.0393, 0.098, 0.8602], ["Al", 0.7718, 0.1404, 0.6085], ["O", 0.4016, 0.4781, 0.6955], ["Al", 0.0039, 0.2417, 0.7132], ["Al", 0.64, 0.2927, 0.7424], ["O", 0.6965, 0.4621, 0.5513], ["O", 0.311, 0.9607, 0.5815], ["O", 0.7905, 0.7521, 0.73], ["O", 0.6919, 0.2782, 0.599], ["Al", 0.544, 0.1945, 0.591], ["Al", 0.6867, 0.0718, 0.7794], ["Al", 0.1314, 0.6727, 0.5337], ["Al", 0.3371, 0.3288, 0.5345], ["O", 0.0945, 0.8208, 0.9403], ["O", 0.537, 0.2409, 0.9335], ["O", 0.9601, 0.6078, 0.9534], ["O", 0.6182, 0.6103, 0.4853], ["Al", 0.2842, 0.9542, 0.7172], ["O", 0.4941, 0.9225, 0.8798], ["O", 0.7025, 0.839, 0.6273], ["Al", 0.9628, 0.8573, 0.9195], ["O", 0.5718, 0.3517, 0.6998], ["Al", 0.6354, 0.3369, 0.6493], ["Al", 0.9197, 0.6911, 0.7045], ["O", 0.9214, 0.4488, 0.904], ["O", 0.3002, 0.2887, 0.9271], ["Al", 0.8563, 0.3125, 0.7846], ["O", 0.8924, 0.88, 0.9669], ["Al", 0.9009, 0.8003, 0.5435], ["O", 0.5373, 0.678, 0.6668], ["Al", 0.4352, 0.314, 0.9057], ["Al", 0.1022, 0.7943, 0.6655], ["Al", 0.5859, 0.7343, 0.6216], ["O", 0.9957, 0.3014, 0.7646], ["O", 0.9524, 0.8152, 0.6641], ["O", 0.043, 0.7832, 0.5336], ["O", 0.1274, 0.1427, 0.9718], ["Al", 0.6303, 0.7065, 0.9342], ["O", 0.8831, 0.7527, 0.8907], ["O", 0.2964, 0.8061, 0.8967], ["Al", 0.2559, 0.4559, 0.9168], ["O", 0.1577, 0.1759, 0.8785], ["O", 0.6724, 0.2792, 0.5065], ["Al", 0.8195, 0.6017, 0.613], ["O", 0.2877, 0.3039, 0.6506], ["Al", 0.9971, 0.4278, 0.5633], ["O", 0.8392, 0.4034, 0.8272], ["O", 0.0904, 0.3323, 0.5934], ["O", 0.3457, 0.485, 0.5031], ["O", 0.5851, 0.9515, 0.688], ["Al", 0.3134, 0.5113, 0.7402], ["Al", 0.2513, 0.1818, 0.68], ["Al", 0.2276, 0.7478, 0.9456], ["O", 0.282, 0.6606, 0.7482], ["Al", 0.5365, 0.9013, 0.7327], ["O", 0.6617, 0.8534, 0.9316], ["O", 0.3934, 0.7585, 0.8224], ["Al", 0.7855, 0.7299, 0.8431], ["O", 0.3008, 0.4364, 0.5775], ["Al", 0.3541, 0.5603, 0.5517], ["Al", 0.8583, 0.6083, 0.9121], ["O", 0.1465, 0.5059, 0.6484], ["O", 0.5691, 0.4637, 0.6322], ["O", 0.1467, 0.4416, 0.9546], ["O", 0.2878, 0.6087, 0.9304], ["O", 0.4916, 0.3229, 0.559], ["O", 0.9822, 0.9672, 0.8816], ["O", 0.1504, 0.219, 0.7176], ["Al", 0.0074, 0.8789, 0.8359], ["Al", 0.0018, 0.4656, 0.9495], ["O", 0.8734, 0.8353, 0.8157], ["O", 0.3027, 0.0447, 0.9318], ["O", 0.786, 0.0409, 0.6537], ["O", 0.4069, 0.2741, 0.4872], ["O", 0.1734, 0.4498, 0.7358], ["O", 0.8259, 0.612, 0.6663], ["Al", 0.1482, 0.1803, 0.5242], ["Al", 0.3685, 0.0435, 0.5407], ["Al", 0.043, 0.1918, 0.6037], ["Al", 0.672, 0.6773, 0.7499], ["Al", 0.8547, 0.8383, 0.623], ["Al", 0.7662, 0.32, 0.546], ["O", 0.4992, 0.1151, 0.5462], ["O", 0.9301, 0.1237, 0.7094], ["O", 0.7855, 0.975, 0.7511], ["O", 0.9032, 0.4739, 0.604], ["O", 0.5286, 0.6725, 0.8918], ["Al", 0.2103, 0.4026, 0.6203], ["O", 0.9986, 0.3624, 0.681], ["Al", 0.4732, 0.3701, 0.8096], ["O", 0.7658, 0.3767, 0.7482], ["Al", 0.2516, 0.8079, 0.8431], ["Al", 0.7986, 0.071, 0.7073], ["O", 0.7417, 0.2657, 0.8905]]}, "definitions": "The barrier for holes is the channel's valence edge less the insulator's, and that for electrons is the insulator's conduction edge less the channel's. By our own rule, the glass's valence edge passes over one filled level for every 20 anions, which in oxides usually puts it 0.2 to 0.7 eV under the highest, and with nitrogen can put it further. Its conduction edge passes over up to as many empty levels that are spread over fewer than ten atoms.", "run_times": ["r²SCAN and HSE06 on the channel's crystal in our DFT code (8 atoms): 28 s on 16 vCPUs (AMD EPYC).", "melt, quench and vibrations of the glass with PET-MAD, 6 runs (125 atoms): 1,840 to 2,189 s each on 4 vCPUs (Intel Xeon).", "r²SCAN relaxation of the glass in our DFT code, 6 runs (125 atoms): 111 to 282 s each on 16 vCPUs (AMD EPYC, Intel Xeon).", "levels of the glass in our DFT code, once with HSE06 and twice with dielectric-dependent PBE0, 6 runs (125 atoms): 141 to 354 s each on 16 vCPUs (AMD EPYC, Intel Xeon).", "melt and quench of the insulator on the channel with PET-MAD, 10 runs (270 atoms): 1,100 to 2,019 s each on 16 vCPUs (AMD EPYC, Intel Xeon).", "r²SCAN relaxation of the stack in our DFT code, 10 runs (270 atoms): 130 to 333 s each on 16 vCPUs (AMD EPYC, Intel Xeon)."]}